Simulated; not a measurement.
{"formula": "GaSb", "space_group": "P4_2/mnm", "property": "phonon spectrum", "method": {"name": "harmonic phonons by finite displacements in r²SCAN+rVV10", "program": "Our DFT code for the forces and phonopy 4.13 for the interpolation, with our own scripts for the force constants and sums", "known_error": "In our tests of r²SCAN, 11 of 136 crystals with a measured structure had an imaginary mode, and in 7 crystals whose lowest mode was at 20i to 73i cm⁻¹, VASP's lay within 9 cm⁻¹ of it."}, "notes": ["The force constants are from frozen waves at 6 distinct wavevectors, on a superlattice that is at least 8 Å across.", "The LO–TO splitting is from Born charges and ε∞ found by perturbation theory in our DFT code with r²SCAN.", "The optical frequencies at Γ are without the shift of the longitudinal modes.", "The zone's boundary is listed only where a wave doubles the cell.", "The dispersion's lines are in the reciprocal axes of the conventional cell, and run from Γ up to the wave that doubles the primitive cell. A point with * is interpolated, which is least sure for the lowest branches, and can make a real mode imaginary. At ζ = 0 the longitudinal modes have their shift for that direction. On a superlattice under 10 Å across, a low mode with * can be off by half or more, as one was in our test of HfVGe.", "A negative frequency is an imaginary one.", "The values leave out spin–orbit coupling.", "The remaining notes are on the crystal's structure and ground state.", "With spin–orbit coupling a gap in r²SCAN+rVV10 is usually too narrow, so it needn't be nearer the real one than the gap without."], "caution": "Some of these results are doubtful; see the notes after them.", "values": {"has_imaginary_modes": true, "most_imaginary_frequency_cm-1": -13, "most_imaginary_at": "Γ", "highest_frequency_cm-1": 243, "optical_frequencies_at_gamma_cm-1": [-13, 38, 38, 58, 70, 86, 128, 128, 168, 182, 183, 189, 189, 209, 213, 222, 222, 223, 223, 236, 239], "highest_longitudinal_frequency_at_gamma_cm-1": 243, "frequencies_at_zone_boundary_cm-1": {"X": [35, 35, 39, 39, 56, 56, 68, 68, 84, 84, 142, 142, 179, 179, 195, 195, 216, 216, 221, 221, 227, 227, 234, 234], "A": [36, 36, 44, 44, 56, 56, 67, 67, 148, 148, 159, 159, 182, 182, 196, 196, 208, 208, 209, 209, 213, 213, 227, 227], "R": [42, 42, 55, 55, 69, 69, 80, 80, 138, 138, 140, 140, 182, 182, 184, 184, 208, 208, 210, 210, 217, 217, 227, 227], "M": [52, 52, 53, 53, 54, 54, 61, 61, 98, 98, 125, 125, 177, 177, 193, 193, 218, 218, 220, 220, 226, 226, 237, 237], "Z": [62, 62, 67, 67, 74, 74, 85, 85, 125, 125, 130, 130, 168, 168, 178, 178, 209, 209, 212, 212, 220, 220, 230, 230]}, "dispersion_cm-1": {"(ζ, 0, 0)": {"ζ = 0": [-13, 0, 0, 0, 38, 38, 58, 70, 86, 128, 128, 168, 182, 183, 189, 189, 209, 213, 222, 222, 223, 232, 236, 239], "ζ = 1/8*": [6, 11, 11, 23, 39, 41, 58, 70, 84, 124, 129, 165, 181, 182, 190, 191, 210, 214, 221, 222, 224, 231, 235, 239], "ζ = 1/4*": [21, 22, 25, 39, 44, 46, 59, 70, 79, 114, 131, 158, 180, 180, 192, 194, 213, 214, 220, 223, 227, 229, 233, 238], "ζ = 3/8*": [30, 32, 36, 39, 51, 58, 65, 68, 73, 101, 136, 149, 179, 179, 193, 195, 214, 217, 218, 224, 225, 230, 230, 236], "ζ = 1/2": [35, 35, 39, 39, 56, 56, 68, 68, 84, 84, 142, 142, 179, 179, 195, 195, 216, 216, 221, 221, 227, 227, 234, 234]}, "(ζ, ζ, 0)": {"ζ = 0": [-13, 0, 0, 0, 38, 38, 58, 70, 86, 128, 128, 168, 182, 183, 189, 189, 209, 213, 222, 222, 223, 232, 236, 239], "ζ = 1/8*": [14, 15, 20, 30, 41, 41, 58, 70, 82, 124, 126, 162, 180, 182, 192, 192, 211, 214, 221, 222, 223, 232, 234, 239], "ζ = 1/4*": [31, 33, 39, 46, 47, 59, 59, 68, 72, 115, 125, 150, 177, 180, 194, 194, 214, 217, 220, 221, 223, 230, 234, 238], "ζ = 3/8*": [43, 46, 50, 52, 54, 58, 59, 64, 84, 104, 125, 136, 177, 178, 194, 194, 216, 219, 220, 223, 224, 225, 236, 237], "ζ = 1/2": [52, 52, 53, 53, 54, 54, 61, 61, 98, 98, 125, 125, 177, 177, 193, 193, 218, 218, 220, 220, 226, 226, 237, 237]}, "(0, 0, ζ)": {"ζ = 0": [-13, 0, 0, 0, 38, 38, 58, 70, 86, 128, 128, 168, 182, 183, 189, 189, 209, 213, 222, 222, 223, 223, 239, 243], "ζ = 1/8*": [16, 16, 18, 37, 52, 52, 67, 71, 85, 126, 126, 165, 181, 182, 187, 187, 203, 218, 219, 219, 224, 224, 236, 242], "ζ = 1/4*": [33, 33, 41, 71, 72, 72, 72, 82, 83, 123, 123, 155, 180, 180, 180, 181, 198, 216, 216, 223, 223, 223, 230, 239], "ζ = 3/8*": [50, 50, 57, 71, 79, 79, 80, 88, 103, 126, 126, 143, 172, 172, 179, 179, 199, 213, 213, 220, 221, 221, 227, 234], "ζ = 1/2": [62, 62, 67, 67, 74, 74, 85, 85, 125, 125, 130, 130, 168, 168, 178, 178, 209, 209, 212, 212, 220, 220, 230, 230]}}, "density_of_states": {"bin_width_cm-1": 20, "percent_of_modes": [0, 5, 13, 14, 4, 3, 7, 5, 6, 11, 16, 17, 0], "percent_imaginary": "<0.1"}, "mean_frequency_cm-1": null, "zero_point_energy_meV_per_atom": null, "vibrational_entropy_J_per_K_mol_atoms": null, "isochoric_heat_capacity_J_per_K_mol_atoms": null}, "measured": ["Measured on GaSb (zinc blende, F-43m): highest zone-centre phonon 225.6 cm⁻¹ (Raman scattering).", "Measured on GaSb (F-43m): highest zone-centre phonon 226 cm⁻¹ (by Raman scattering, on a bulk sample).", "Measured on GaSb (F-43m): zone-centre LO phonon 240 cm⁻¹ (300 K).", "Measured on GaSb (zincblende, F-43m): zone-centre LO phonon 28.7 meV.", "Measured on GaSb (F-43m): zone-centre LO phonon 29.4 meV (polycrystal, 300 K, infrared reflectivity)."], "structure": {"cell": {"a": 7.459, "c": 4.32}, "sites": [["Ga", "4f", 0.1751, 0.1751, 0], ["Sb", "4g", 0.1829, 0.8171, 0]], "relaxed_in": "r²SCAN+rVV10", "starting_structure": "a calculated one from the Alexandria database"}, "ground_state": {"method": "r²SCAN+rVV10", "program": "our DFT code", "energy_above_hull_meV_per_atom": 92, "magnetic_order": "none"}, "notes_on_the_results": {"notes": ["There are imaginary modes at 1 of the 6 wavevectors that were calculated. The lowest calculated mode is 13i cm⁻¹ at Γ. It has 65% of its kinetic energy on Sb and 35% on Ga, and moves the atoms mostly perpendicular to c. So the crystal would probably distort at 0 K, unless zero-point motion prevents it. Heat can make such a structure stable, which harmonic phonons can't show.", "The sums over the modes don't count as values, since they need every mode to be real. With every imaginary mode taken as a real one of the same size, the sums over the zone give a mean frequency of 144 cm⁻¹, a zero-point energy of 26.8 meV per atom, and at 298 K an entropy of 38.9 and a heat capacity of 23.8 J/(K·mol of atoms).", "The remaining notes are on the crystal's structure and ground state.", "The crystal lies 92 meV per atom above another structure of this formula, one from the Materials Project in space group F-43m.", "In r²SCAN+rVV10, a gap as narrow as this crystal's is often half the real one, or less."]}, "run_times": {"this_property": ["Our DFT code, r²SCAN+rVV10 single point (8 atoms, 256 k-points): 16 s on 4 vCPUs (AMD EPYC).", "Our DFT code, r²SCAN+rVV10 single point, 17 runs: from 15 s (8 atoms, 256 k-points) to 44 s (16 atoms, 128 k-points) on 16 vCPUs, summing to 7.7 min.", "Our DFT code, r²SCAN DFPT permittivity and Born charges with their ground state (8 atoms, 160 k-points, further k-points of its own for the field's response): 37 s on 16 vCPUs (AMD EPYC).", "phonopy, phonon spectrum and thermal properties from given force constants (8 atoms): 2 s on 4 vCPUs (AMD EPYC).", "phonopy, phonon density of states from given force constants (8 atoms): 2 s on 4 vCPUs (AMD EPYC).", "phonopy, phonon dispersion from given force constants (8 atoms): 2 s on 4 vCPUs (AMD EPYC).", "Together these used 2.2 vCPU-hours."]}}